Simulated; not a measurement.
{"formula": "Sr2MgNi3Ge4", "space_group": "P-4m2", "property": "relaxed structure and formation energy", "method": {"name": "r²SCAN", "program": "dft", "known_error": "On alloys and other crystals with few anions or none in our tests, it missed measured formation enthalpies by 0.05 eV per atom and volumes by 1.5% on average. Its competing phases and elements may have used any of our builds. Put on one zero, their energies agreed within 0.13 meV per atom in nine of ten, but about one magnetic run in fifty ended in another state."}, "notes": ["A learned potential took the relaxation's first steps, and DFT finished it. No distortion of lower symmetry was looked for, except any that an order of spins or orbitals brings, so the crystal may be unstable against one.", "The hull is built from a list of measured and predicted phases of these elements, in the same method. Most of those were relaxed by a learned potential and then loosely by DFT, which in a few left the potential's cell as it was.", "In our tests the cohesive energies of 22 transition metals missed by 0.4 eV per atom on average, and a compound carries its elements' errors in proportion.", "The states at the Fermi level are averaged over about 0.1 eV.", "A label such as Ni1 counts that element's sites, in the structure's order.", "Our list of phases has no other structure of this formula, so none was compared."], "values": {"formation_energy_eV_per_atom": -0.447, "energy_above_hull_meV_per_atom": 75, "cohesive_energy_eV_per_atom": 3.92, "band_gap_eV": 0.0, "states_at_fermi_level_per_eV_per_atom": 0.49, "unenhanced_sommerfeld_coefficient_mJ_per_K2_per_mol_of_atoms": 1.16, "density_g_per_cm3": 6.0, "volume_Å3_per_atom": 18.43, "magnetic_order": "none", "dimensions_of_bonding": 3, "is_polar": false, "nearest_neighbours_Å": {"Ni–Ge": 2.42, "Mg–Ge": 2.6, "Sr–Ge": 3.21}, "neighbours": {"Sr": "8 Ge (4 at 3.21 and 4 at 3.25 Å), 6 Ni (4 at 3.28 and 2 at 3.39 Å) and 2 Mg at 3.39 Å", "Mg": "4 Ge at 2.60 Å, 4 Ni at 3.00 Å and 4 Sr at 3.39 Å", "Ni1": "4 Ge at 2.60 Å, 4 Mg at 3.00 Å and 4 Sr at 3.39 Å", "Ni2": "5 Ge (4 at 2.42 and 1 at 2.44 Å) and 4 Sr at 3.28 Å", "Ge1 and Ge2": "4 Ni at 2.42 Å, 4 Ge at 3.00 Å and 4 Sr at 3.25 Å", "Ge3": "3 Ni (1 at 2.44 and 2 at 2.60 Å), 2 Mg at 2.60 Å and 4 Sr at 3.21 Å"}, "shortest_distances_of_other_pairs_Å": {"Ni–Ni": 3.79}, "lowest_mixture_of_other_formulas": [{"formula": "SrNi2Ge2", "space_group": "I4/mmm", "share_of_atoms": 0.75, "formation_energy_eV_per_atom": -0.521, "structure_is_from": "the Materials Project"}, {"formula": "SrMg2Ge2", "space_group": "I4/mmm", "share_of_atoms": 0.25, "formation_energy_eV_per_atom": -0.526, "structure_is_by_analogy": true}], "energy_above_that_mixture_meV_per_atom": 75}, "structure": {"cell": {"a": 4.248, "c": 10.208}, "sites": [["Sr", "2g", 0, 0.5, 0.2587], ["Mg", "1a", 0, 0, 0], ["Ni", "1b", 0.5, 0.5, 0], ["Ni", "2g", 0, 0.5, 0.6131], ["Ge", "1c", 0.5, 0.5, 0.5], ["Ge", "1d", 0, 0, 0.5], ["Ge", "2g", 0, 0.5, 0.8524]], "relaxed_in": "r²SCAN", "before_relaxation": {"source": "a calculated one from the Alexandria database", "space_group": "P-4m2", "cell": {"a": 4.281, "c": 10.295}, "sites": [["Sr", "2g", 0, 0.5, 0.2582], ["Mg", "1a", 0, 0, 0], ["Ni", "1b", 0.5, 0.5, 0], ["Ni", "2g", 0, 0.5, 0.615], ["Ge", "1c", 0.5, 0.5, 0.5], ["Ge", "1d", 0, 0, 0.5], ["Ge", "2g", 0, 0.5, 0.8523]]}}, "notes_on_the_results": {"notes": ["The formation energy is relative to fcc Sr (ferromagnetic in r²SCAN, unlike the real metal; the moments lower that metal by about 8 meV per Sr atom), hcp Mg, ferromagnetic fcc Ni and diamond Ge.", "No lower state came from starting with parallel or opposed spins. The first, coarse run had moments, which died in the relaxation."]}, "run_times": {"relaxation_and_ground_state": ["The learned potential PET-OMat, first guess at the structure, which DFT may not use (10 atoms): 9 s on 4 vCPUs (AMD EPYC).", "r²SCAN single point, 8 runs (10 atoms): from 12 s (196 k-points, light settings) to 26 s (196 k-points, spin-polarised, light settings) on 4 vCPUs (AMD EPYC), summing to 2.5 min.", "r²SCAN single point, 3 runs (20 atoms, spin-polarised, light settings): from 23 s (98 k-points) to 37 s (128 k-points) on 16 vCPUs (AMD EPYC), summing to 89 s.", "r²SCAN relaxation, 2 runs (10 atoms, 196 k-points, spin-polarised): 18 s (4 steps) and 19 s (5 steps) on 16 vCPUs (AMD EPYC).", "r²SCAN single point with band energies (10 atoms, 256 k-points, bands at 126 k-points): 16 s on 16 vCPUs (AMD EPYC).", "Together these used 49 vCPU-minutes."]}}